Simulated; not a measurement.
{"material": "amorphous H₄₀Si₃₇B₁₈C₅ at 1.777 g/cm³", "nominal_atomic_percent": {"B": 18.0, "C": 5.0, "H": 40.0, "Si": 37.0}, "how_its_cells_were_made": "Learned potentials (NEPs) cooled 6 melts of about 139 atoms (starting temperature 2300 to 2600 K) at 5.1 to 5.7 K/ps, at the stated density. Of several coolings of each, the amorphous one of lowest energy was annealed by the learned potential PET-MAD. The amorphous ones were 6 from NEP89. VASP, in r²SCAN+rVV10 without spin, then relaxed each glass's atoms at 0 K. Springs hindered gas molecules from forming while it was hot. The density is an input. So fast a quench leaves far more dangling bonds than a real film has, and the composition may really crystallise or unmix.", "caution": "Some of these results are doubtful; see the notes after them.", "remarks": ["Some of these results are doubtful; see the notes after them."], "cell": "Number 3 of 6. One cell's values scatter about the glass's.", "atoms_in_the_cell": {"B": 25, "C": 7, "H": 57, "Si": 52}, "structure": {"method": "A learned potential's quench, last relaxed in r²SCAN+rVV10 by our DFT code.", "cubic_cell_side_angstrom": 12.05, "positions_angstrom": {"B": [[1.85, 2.33, 10.5], [9.85, 3.65, 6.26], [8.45, 0.84, 8.75], [5.0, 8.52, 6.97], [0.9, 8.48, 10.6], [0.02, 7.54, 9.3], [6.86, 1.69, 9.05], [0.92, 8.97, 8.85], [6.61, 8.31, 6.19], [0.06, 10.38, 8.23], [5.63, 8.86, 9.66], [3.87, 7.35, 6.27], [6.45, 6.98, 5.01], [5.28, 7.49, 3.75], [6.4, 8.66, 4.45], [3.84, 9.02, 5.71], [1.89, 6.24, 1.6], [3.67, 7.73, 4.53], [5.51, 9.58, 5.65], [11.25, 8.8, 8.29], [4.7, 9.1, 4.19], [5.58, 6.9, 6.56], [8.03, 1.51, 10.32], [10.37, 7.69, 9.3], [4.77, 6.47, 5.07]], "C": [[1.04, 5.34, 5.22], [3.24, 0.47, 7.59], [0.66, 9.75, 4.4], [11.83, 0.97, 5.47], [2.59, 4.15, 7.72], [4.65, 8.99, 8.43], [8.0, 8.68, 6.87]], "H": [[10.89, 4.21, 6.06], [5.76, 10.73, 5.83], [7.89, 9.11, 7.87], [7.35, 6.24, 4.75], [3.74, 8.46, 8.73], [9.99, 2.52, 6.67], [1.87, 3.36, 7.52], [7.46, 0.4, 4.73], [0.58, 10.77, 7.24], [11.55, 7.5, 3.77], [0.64, 0.43, 5.07], [4.32, 10.03, 8.36], [9.31, 8.24, 4.21], [11.7, 10.13, 4.34], [3.47, 0.01, 8.55], [0.76, 9.06, 5.24], [0.06, 1.48, 6.39], [10.45, 6.83, 5.84], [2.17, 0.69, 7.55], [8.66, 7.8, 6.95], [6.88, 8.76, 9.56], [2.04, 5.5, 4.84], [2.9, 6.75, 9.43], [2.09, 5.0, 8.18], [3.05, 4.49, 6.79], [3.5, 11.83, 6.79], [9.38, 10.6, 3.53], [6.16, 10.17, 2.08], [6.2, 10.92, 8.17], [3.8, 1.4, 7.5], [1.84, 8.66, 8.17], [1.47, 6.71, 2.6], [5.25, 8.06, 10.54], [1.99, 8.08, 10.88], [5.87, 6.09, 7.38], [2.67, 7.5, 3.95], [10.85, 8.64, 7.18], [1.3, 6.78, 0.63], [1.35, 10.57, 4.56], [0.84, 6.08, 6.0], [9.34, 1.32, 8.1], [0.93, 4.34, 5.64], [4.39, 9.91, 3.35], [7.29, 9.14, 3.81], [2.57, 2.12, 9.57], [2.5, 2.35, 5.75], [11.48, 1.71, 4.75], [2.99, 6.87, 6.91], [4.18, 5.35, 4.92], [11.03, 0.26, 5.68], [0.34, 5.46, 4.4], [0.48, 6.48, 9.0], [8.55, 9.41, 6.27], [2.95, 9.76, 5.99], [3.36, 3.77, 8.38], [10.15, 8.99, 9.11], [0.92, 9.21, 3.49]], "Si": [[10.23, 8.49, 0.79], [11.64, 11.65, 1.31], [6.66, 3.57, 8.26], [6.79, 7.06, 10.21], [6.24, 0.6, 10.66], [0.3, 5.38, 0.28], [6.03, 1.9, 2.29], [3.45, 7.18, 0.67], [1.1, 10.52, 10.16], [5.5, 10.44, 10.89], [9.71, 2.62, 1.17], [6.3, 0.86, 5.57], [5.53, 5.09, 9.89], [6.51, 3.25, 5.77], [6.82, 0.15, 7.78], [10.73, 1.06, 11.84], [4.57, 0.85, 3.85], [9.21, 11.84, 10.56], [2.68, 4.37, 1.41], [3.23, 11.39, 2.45], [8.23, 3.17, 11.52], [11.3, 4.12, 2.05], [8.84, 6.43, 9.25], [11.97, 1.89, 10.04], [9.06, 6.43, 1.18], [8.63, 3.5, 4.65], [9.53, 5.25, 3.21], [10.26, 7.12, 4.39], [9.44, 5.2, 11.19], [2.73, 9.52, 0.95], [2.97, 2.58, 4.38], [8.92, 4.38, 7.94], [5.35, 6.74, 1.93], [2.73, 1.1, 11.93], [3.42, 5.95, 10.56], [4.86, 3.99, 4.3], [8.83, 10.44, 0.43], [8.45, 1.73, 2.91], [11.26, 11.77, 9.39], [5.0, 1.73, 0.15], [9.51, 11.6, 2.43], [6.65, 9.72, 0.75], [10.21, 3.5, 9.74], [2.01, 4.18, 11.23], [5.03, 4.38, 1.94], [0.35, 9.5, 0.49], [11.33, 7.27, 11.18], [5.97, 3.8, 11.83], [3.18, 10.95, 11.2], [7.03, 7.4, 0.51], [1.34, 2.96, 2.69], [1.48, 0.77, 1.9]]}}, "density": {"method": "It's an input.", "g_per_cm3": 1.78}, "pressure": {"method": "The static pressure at that density, in r²SCAN+rVV10 by our DFT code.", "known_error": "It was within 1.5 GPa of VASP's in 19 films. It depends on the quench, and isn't a prediction of a deposited film's stress.", "gpa": -0.2}, "thermal_conductivity": {"method": "Calculated by the harmonic theory of Allen and Feldman, in r²SCAN+rVV10 without spin, by our plane-wave PAW DFT code. That relaxed the cell's atoms again at its volume, to 0.003 eV/Å, and found its force constants by perturbation theory, at 500 eV and the k-point (¼, ¼, ¼). They were interpolated to 4×4×4 wavevectors. The long-ranged forces of the Born charges are left out in this cell, where the filled and empty levels at that k-point, which may be a defect's, lie within 0.5 eV, and the levels there are smeared by 0.05 eV. A mode's diffusivity sums its couplings to the others by the heat flux, and we gave that sum's delta function a Gaussian's standard deviation of 1.2 meV, which is four spacings of the lower half of the modes. The modes have Bose–Einstein statistics, and the structure is frozen at every temperature. Anharmonicity, the long free paths of sound waves, any electrons' heat and a film's interfaces are left out.", "known_error": "It failed its check, and can read far too low. For 17 films of silicon nitride, silicon and carbon at room temperature, it gave a median 0.7 of the measured value, and 0.4 to 1.0 for eight in ten. It told them apart no better than one constant does. Hydrogenated silicon came out at a third of the measured value, and a bulk diamond-like carbon at under a tenth. Three carbon films read 0.8 to 1.5 at room temperature, and 0.4 to 0.9 at 100 K.", "at_300_k_w_per_m_k": 0.481, "along_x_y_and_z_at_300_k_w_per_m_k": [0.474, 0.533, 0.434], "by_temperature_w_per_m_k": {"100 K": 0.312, "150 K": 0.393, "200 K": 0.437, "250 K": 0.464, "300 K": 0.481, "400 K": 0.5, "500 K": 0.51, "600 K": 0.516}}, "notes_on_the_results": {"caution": ["Some or all of this glass's cells have partly unmixed, into domains about as wide as a cell. So the values can depend on the cell's size, and needn't be a uniform glass's."], "remarks": ["The cells together hold free molecules, which a real film might lose: 5 C2H6, 18 CH4."]}, "run_times": ["r²SCAN+rVV10 relaxation, perturbation theory and Allen–Feldman sums in our DFT code (141 atoms): 2,104 s on 16 vCPUs (AMD EPYC)."]}